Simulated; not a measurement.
{"material": "P6₃/mmc Ru(10-10) on Fm-3m HoAs(100)", "family": "joints between two conductors", "design": {"substrate": "HoAs", "film": "Ru", "fit": 1}, "method": "One abrupt interface between two stoichiometric slabs in vacuum, at 0 K, with the film strained to the substrate. Indices are on the axes of each space group's standard setting. Each crystal was relaxed beforehand in r²SCAN+rVV10 in VASP. The learned potential PET-MAD ranked its faces and endings, and with D3 chose the arrangement, and but for magnetic metals and some other magnets set the film's thinning and inner displacements and each slab's far face, which DFT holds as they are. r²SCAN+rVV10 in our DFT code (PAW, 480 eV, dipole correction) relaxed up to 6 Å on each side of the interface, and the same atoms of each slab alone, for up to three pairs of endings. The values are those of the pair with the highest work of separation less the cost of its two cuts, which is the potential's less what the bare slabs gain in DFT.", "check_against_measurements": {"summary": "The works were compared with published values for 30 pairs. The 6 pairs of solid elements, whose values rest on estimated surface energies, were 0.27 J/m² off (root mean square), but the 24 of a metal on a carbide, nitride or boride, mostly measured as liquid drops and then raised by 28% (the median by which the solid metals' calculated surface energies exceed their liquids' measured surface tensions), were 1.3 J/m² too high on average, and their differences hardly beat predicting none (1.15 against 1.26 J/m²). The work functions of 41 faces, nearly all of elements, were 0.31 eV off, and 0.11 eV too low on average. Works between other compounds, and the distance, are unchecked. About a fifth of the library was added after this comparison: most of its magnets, ordered alloys and semimetals, every crystal of over 24 atoms, and those with Pr, Nd or a noble gas.", "properties": {"work of separation": {"bar": "missed, with an error in a change of 1.18 J/m², against a bar of 0.45 and 1.44 for predicting no change", "least_change_taken_as_resolved": "1.45 J/m²"}, "contact potential": {"bar": "missed, with an error in a change of 0.41 eV, against a bar of 0.30 and 0.82 for predicting no change", "least_change_taken_as_resolved": "0.45 eV"}}}, "known_limit": "Where our DFT code holds a lanthanide's 4f shell in the core, it uses pslibrary's PAW files with an added f projector. That projector was set by agreement with VASP, so a repeat in VASP isn't wholly independent.", "warnings": ["The 4f electrons of Ho are held in the core, as for a trivalent atom, by pslibrary's PAW files with an added f projector that was set by agreement with VASP.", "Nothing tests how far the two crystals would react in time, or whether this interface could be grown. Other faces, endings or oxygen contents can give very different values."], "caution": "Some of these results are doubtful; see the notes after them.", "substrate": {"formula": "HoAs", "space_group": "Fm-3m", "lattice_lengths_A": [5.763, 5.763, 5.763], "face": "(100)", "cells_in_the_ending": 1, "outer_planes_before_relaxing": "HoAs, HoAs at 2.9 Å", "on_the_relaxed_bare_face": "each element's outermost atom lies at a depth of 0.0 Å for As and 0.2 Å for Ho", "bare_work_function_eV": 4.03}, "film": {"formula": "Ru", "space_group": "P6_3/mmc", "lattice_lengths_A": [2.699, 2.699, 4.267], "face": "(10-10)", "cells_in_the_ending": 1, "outer_planes_before_relaxing": "Ru, Ru at 0.8 Å, Ru at 2.3 Å", "note": "The lattice lengths are the unstrained crystal's, and the bare levels the strained film's.", "bare_work_function_eV": 4.83}, "fit": "3 cells of Ru(10-10) on 2 of HoAs(100), with [0001] along [011], in 33.2 Å² and 46 atoms; the film is strained by +0.7% and −4.5% in the plane and +1.4% along its normal", "values": {"work_of_separation_J_per_m2": 3.15, "shortest_distance_across_A": 2.39, "contact_potential_eV": 0.8}, "standard_errors": {}, "definitions": {"work_of_separation_J_per_m2": "The energy to part the interface into two relaxed slabs, with the film still strained.", "shortest_distance_across_A": "The shortest distance between an atom of the substrate and one of the film.", "contact_potential_eV": "The film's work function less the substrate's, on the bare faces that join."}, "search": ["the learned potential PET-MAD, with D3's dispersion, relaxed 32 placings, and has a work of separation of 3.21 J/m² for this one", "HoAs ends, before relaxing and in one cell of its face, in HoAs, HoAs at 2.9 Å", "Ru ends, before relaxing and in one cell of its face, in Ru, Ru at 0.8 Å, Ru at 2.3 Å", "the potential has no spin, and was given Y in place of Ho"], "other_endings": [], "bonding": "shortest distance across 2.39 Å (Ru–As, the film's atom first); contacts within 1.17 times their covalent radii and 0.7 Å of both atoms' shortest: Ru–As 9.0 per nm² at 2.39–2.53 Å, Ru–Ho 24.1 per nm² at 3.09–3.67 Å", "structure": {"cell_A": [[4.075, 0.0, 0.0], [0.0, 8.151, 0.0], [0.0, 0.0, 34.56]], "symbols": "Ho As Ho As Ho As Ho As Ho As Ho As Ho As Ho As Ru Ru Ru Ru Ru Ru Ru Ru Ru Ru Ru Ru Ru Ru Ru Ru Ru Ru Ru Ru Ru Ru Ru Ru Ru Ru Ru Ru Ru Ru", "substrate_atoms": 16, "positions_from_the_learned_potential_A": [[2.04, 2.04, 6.85], [4.07, 0.01, 6.71], [4.07, 0.0, 9.66], [2.04, 2.04, 9.69], [2.04, 2.04, 12.52], [0.0, 8.14, 12.58], [0.0, 0.05, 15.54], [2.04, 2.03, 15.24], [2.04, 6.12, 6.85], [4.07, 4.08, 6.71], [4.07, 4.08, 9.66], [2.04, 6.12, 9.69], [2.04, 6.11, 12.61], [0.0, 4.09, 12.58], [0.0, 4.02, 15.54], [2.04, 6.11, 15.59], [4.07, 3.39, 27.85], [2.04, 2.03, 27.13], [0.0, 2.03, 25.59], [2.04, 0.67, 24.8], [0.0, 3.39, 23.22], [2.04, 2.04, 22.45], [0.0, 2.03, 20.87], [2.04, 0.68, 20.08], [0.0, 3.38, 18.55], [2.03, 2.03, 17.64], [4.07, 6.11, 27.85], [2.04, 4.75, 27.13], [0.0, 4.75, 25.59], [2.04, 3.39, 24.8], [0.0, 6.11, 23.22], [2.04, 4.75, 22.43], [0.0, 4.75, 20.85], [2.04, 3.38, 20.08], [0.0, 6.11, 18.53], [2.04, 4.77, 17.76], [4.07, 0.67, 27.85], [2.04, 7.47, 27.13], [0.0, 7.47, 25.59], [2.04, 6.11, 24.8], [0.0, 0.68, 23.22], [2.04, 7.47, 22.43], [0.0, 7.47, 20.85], [2.04, 6.11, 20.08], [0.0, 0.69, 18.55], [2.04, 7.44, 17.76]], "relaxed_positions_A": [[2.04, 2.04, 6.85], [4.07, 0.01, 6.71], [4.07, 0.0, 9.66], [2.04, 2.04, 9.69], [2.04, 2.04, 12.49], [-0.0, 8.14, 12.56], [-0.0, 0.07, 15.49], [2.04, 2.04, 15.22], [2.04, 6.12, 6.85], [4.07, 4.08, 6.71], [4.07, 4.08, 9.66], [2.04, 6.12, 9.69], [2.04, 6.12, 12.56], [-0.0, 4.1, 12.56], [-0.0, 4.01, 15.49], [2.04, 6.11, 15.57], [4.07, 3.39, 27.84], [2.04, 2.03, 27.13], [-0.0, 2.04, 25.58], [2.04, 0.68, 24.8], [-0.0, 3.4, 23.22], [2.04, 2.04, 22.42], [-0.0, 2.04, 20.83], [2.04, 0.68, 20.04], [-0.0, 3.38, 18.52], [2.04, 2.04, 17.61], [4.07, 6.11, 27.84], [2.04, 4.75, 27.13], [-0.0, 4.75, 25.58], [2.04, 3.39, 24.8], [-0.0, 6.11, 23.22], [2.04, 4.76, 22.4], [-0.0, 4.75, 20.82], [2.04, 3.39, 20.04], [-0.0, 6.11, 18.5], [2.04, 4.78, 17.71], [4.07, 0.68, 27.84], [2.04, 7.47, 27.13], [-0.0, 7.47, 25.58], [2.04, 6.11, 24.8], [-0.0, 0.68, 23.22], [2.04, 7.47, 22.4], [-0.0, 7.47, 20.82], [2.04, 6.11, 20.03], [-0.0, 0.69, 18.52], [2.04, 7.45, 17.71]], "largest_force_eV_per_A": 0.018}, "notes_on_the_results": {"warnings": ["HoAs has few states at its Fermi level, which its faces, strain or doping can therefore move, and it's calculated without spin–orbit coupling."]}, "run_times": ["structure search with the learned potential PET-MAD and D3 (46 atoms): 115 s on 16 vCPUs (AMD EPYC).", "r²SCAN+rVV10 relaxation of a slab in our DFT code, 3 runs (16 to 46 atoms): 21 to 67 s each on 16 vCPUs (AMD EPYC).", "r²SCAN+rVV10 single point of a slab in our DFT code, 3 runs (16 to 46 atoms): 47 to 193 s each on 16 vCPUs (AMD EPYC)."]}